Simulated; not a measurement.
{"material": "La₀.₅Y₀.₅Al₀.₂₅In₀.₇₅O₃/BaSn₀.₂₅Ti₀.₇₅O₃ on La₀.₅Y₀.₅Al₀.₂₅In₀.₇₅O₃(001)", "family": "junctions of perovskite oxides", "design": {"substrate": "La0.5Y0.5Al0.25In0.75O3", "face": "001", "first": "La0.5Y0.5Al0.25In0.75O3", "second": "BaSn0.25Ti0.75O3"}, "junction": "La₀.₅Y₀.₅Al₀.₂₅In₀.₇₅O₃/BaSn₀.₂₅Ti₀.₇₅O₃ on La₀.₅Y₀.₅Al₀.₂₅In₀.₇₅O₃(001)", "structure": "perovskite", "substrate": "La₀.₅Y₀.₅Al₀.₂₅In₀.₇₅O₃", "face": "(001)", "method": {"program": "dft", "version": "0.2.0 for most permittivities and relaxations of superlattices", "settings": "PAW at 520 eV. Each layer is relaxed in r²SCAN as a strained bulk crystal. Its band edges are those of a dielectric-dependent hybrid, which is PBE0 with its share of exact exchange set once to the inverse of the layer's electronic permittivity in r²SCAN. r²SCAN adds the shifts from a finer k-mesh and from spin–orbit coupling. The potentials at the atoms of an r²SCAN superlattice line up the two layers, whose middles are held while the interfaces relax, and the barriers are the mean of its two interfaces'."}, "check_against_measurements": {"summary": "The barrier for holes was compared with five measured junctions (Schafranek et al., 2011; Treske et al., 2015; Baniecki et al., 2017; Kim et al., 2019; Hoffmann et al., 2026), which are too few for a verdict. Two of the five are photoemission values that their authors think 0.3 and 0.4 eV too small, and two more junctions were left out since laboratories disagree. Its mean error was 0.58 eV in a value, more than the measured values' mean size of 0.34 eV, and 0.43 eV in a change between two junctions, which beats predicting no change (0.73 eV) only through one of the five. Two barriers calculated as 1.1 eV were measured as 0.16 and 0.30 eV, and one calculated as −0.54 eV as 0.15 eV. HSE06, which hadn't been chosen beforehand, did better on the same five, with 0.37 eV in a value and 0.16 eV in a change. The barrier for electrons did worse than predicting no change, with a mean error of 1.2 eV on six junctions, whose values were derived from valence offsets and gaps, or from tunnelling fits that their authors call underestimates (Kim et al., 2017 and 2019; Cho et al., 2021). Alloys and the gaps are unchecked.", "properties": {"barrier for holes": {"bar": "missed, with too few cases, an error in a change of 0.43 eV, against a bar of 0.35 and 0.73 for predicting no change, and an error in a value of 0.58 eV, against a bar of 0.17", "least_change_taken_as_resolved": "0.75 eV"}}, "failed": {"barrier for electrons": "an error in a change of 0.83 eV, against a bar of 0.13 and 0.27 for predicting no change"}}, "warnings": "An alloy is one small ordered cell, the interfaces are undoped, and the atoms don't vibrate. Whether a layer could be grown, or would relax its strain, separate or take another structure, is untested. Each bulk layer keeps a centre of inversion, so a ferroelectric is calculated unpolarised. The superlattice's free planes can polarise. In five junctions with a titanate, barring their moves in the plane changed the r²SCAN line-up by up to 0.05 eV. Relaxed in the DFT code's r²SCAN, eleven alloys' lattice constants lay from 0.1% below to 0.8% above the interpolated ones, so an alloy's strains can be out by that much. Two B cations in equal amounts are in rock-salt order, whose gap may be far from a random alloy's. The layers share an AO plane at one interface and a BO₂ plane at the other, and the barriers are the mean of the two. Those planes leave no charge even where the cations' valences differ, so any electron gas is left out.", "definitions": "The barrier for electrons is the second layer's conduction edge less the first's, and that for holes is the first's valence edge less the second's. Of the four methods, the last is the result, and the only one that the check against measurements speaks of. The substrate only sets the lattice in the plane. Strain is positive under tension, against a lattice that in an alloy is interpolated linearly between calculated ones.", "barriers_from_the_first_layer_into_the_second_eV": {"r²SCAN": {"electrons": -1.909, "holes": 0.331}, "HSE06": {"electrons": -1.74, "holes": 0.381}, "dielectric-dependent hybrid": {"electrons": -1.876, "holes": 0.097}, "that hybrid with spin–orbit coupling": {"electrons": -1.879, "holes": 0.1}}, "calculated_alignment": "staggered (type II)", "layers": [{"material": "La₀.₅Y₀.₅Al₀.₂₅In₀.₇₅O₃", "is_an_ordered_model_of_an_alloy": true, "strains_along_the_cell_vectors_in_the_plane_percent": [0.0, 0.0], "principal_strains_in_the_plane_percent": [0.0, 0.0], "strain_along_the_growth_percent": 1.32, "mean_bonds_A": {"In–O": 2.16, "Al–O": 1.966}, "mean_B_O_B_angles_degrees": {"in the plane": 144.1, "across the plane": 142.4}, "electronic_permittivity_r2scan": 4.27, "share_of_exact_exchange": 0.234, "orbitals_of_the_edges_r2scan": {"valence": {"O 2p": 0.923, "In 4d": 0.059, "Y 4d": 0.008}, "conduction": {"O 2s": 0.266, "O 2p": 0.142, "In 5s": 0.311, "Al 3s": 0.023, "La 5s": 0.011, "La 6s": 0.134, "La 4f": 0.006, "Y 4s": 0.006, "Y 5s": 0.098}}, "gap_eV": {"r²SCAN": 3.851, "HSE06": 4.703, "dielectric-dependent hybrid": 5.285, "that hybrid with spin–orbit coupling": 5.284}, "structure_before_relaxing_A": {"symbols": ["O", "O", "O", "O", "O", "O", "O", "O", "O", "O", "O", "O", "In", "In", "In", "Al", "La", "Y", "La", "Y"], "cell": [[5.643, 0.0, 0.0], [0.0, 5.643, 0.0], [0.0, 0.0, 7.981]], "positions": [[1.269675, 1.551825, -0.19951], [4.091175, 1.269675, 0.19951], [1.551825, 4.373325, -0.19951], [4.373325, 4.091175, 0.19951], [0.282171, 0.0, 1.99525], [2.539329, 2.8215, 1.99525], [1.269675, 1.551825, 4.19001], [4.091175, 1.269675, 3.79099], [1.551825, 4.373325, 4.19001], [4.373325, 4.091175, 3.79099], [-0.282171, 0.0, 5.98575], [3.103671, 2.8215, 5.98575], [0.0, 0.0, 0.0], [2.8215, 2.8215, 0.0], [0.0, 0.0, 3.9905], [2.8215, 2.8215, 3.9905], [2.8215, 0.0, 1.99525], [0.0, 2.8215, 1.99525], [2.8215, 0.0, 5.98575], [0.0, 2.8215, 5.98575]]}, "structure_after_relaxing_A": {"symbols": ["O", "O", "O", "O", "O", "O", "O", "O", "O", "O", "O", "O", "In", "In", "In", "Al", "La", "Y", "La", "Y"], "cell": [[5.643, 0.0, 0.0], [0.0, 5.643, 0.0], [-0.049868, 0.071726, 8.086378]], "positions": [[1.010681, 1.837949, 7.452855], [3.868419, 1.069551, 0.410238], [1.724712, 4.645175, 7.67614], [4.582451, 3.876777, 0.633522], [0.541406, 0.378202, 2.039395], [2.118515, 3.017608, 2.177828], [1.198309, 1.804662, 4.483644], [3.882166, 1.3087, 3.600726], [1.710966, 4.406027, 4.485652], [4.394822, 3.910064, 3.602734], [5.051726, -0.306476, 6.046983], [3.474617, 2.697119, 5.908549], [-0.0, 0.0, -0.0], [2.8215, 2.8215, -0.0], [-0.024934, 0.035863, 4.043189], [2.796566, 2.857363, 4.043189], [2.86349, -0.267205, 2.066074], [-0.096767, 2.578788, 2.160181], [2.729642, 0.338932, 6.020303], [0.046899, 3.135938, 5.926197]]}}, {"material": "BaSn₀.₂₅Ti₀.₇₅O₃", "is_an_ordered_model_of_an_alloy": true, "strains_along_the_cell_vectors_in_the_plane_percent": [-0.95, -0.95], "principal_strains_in_the_plane_percent": [-0.95, -0.95], "strain_along_the_growth_percent": 0.72, "mean_bonds_A": {"Sn–O": 2.06, "Ti–O": 1.988}, "mean_B_O_B_angles_degrees": {"in the plane": 180.0, "across the plane": 180.0}, "electronic_permittivity_r2scan": 5.38, "share_of_exact_exchange": 0.186, "orbitals_of_the_edges_r2scan": {"valence": {"O 2p": 1.0}, "conduction": {"Ti 3d": 1.0}}, "gap_eV": {"r²SCAN": 2.274, "HSE06": 3.344, "dielectric-dependent hybrid": 3.506, "that hybrid with spin–orbit coupling": 3.505}, "structure_before_relaxing_A": {"symbols": ["O", "O", "O", "O", "O", "O", "O", "O", "O", "O", "O", "O", "Sn", "Ti", "Ti", "Ti", "Ba", "Ba", "Ba", "Ba"], "cell": [[5.643, 0.0, 0.0], [0.0, 5.643, 0.0], [0.0, 0.0, 8.103172]], "positions": [[1.269675, 1.551825, -0.202574], [4.091175, 1.269675, 0.202574], [1.551825, 4.373325, -0.202574], [4.373325, 4.091175, 0.202574], [0.282158, 0.0, 2.025793], [2.539342, 2.8215, 2.025793], [1.269675, 1.551825, 4.25416], [4.091175, 1.269675, 3.849012], [1.551825, 4.373325, 4.25416], [4.373325, 4.091175, 3.849012], [-0.282158, 0.0, 6.077379], [3.103658, 2.8215, 6.077379], [0.0, 0.0, 0.0], [2.8215, 2.8215, 0.0], [0.0, 0.0, 4.051586], [2.8215, 2.8215, 4.051586], [2.8215, 0.0, 2.025793], [0.0, 2.8215, 2.025793], [2.8215, 0.0, 6.077379], [0.0, 2.8215, 6.077379]]}, "structure_after_relaxing_A": {"symbols": ["O", "O", "O", "O", "O", "O", "O", "O", "O", "O", "O", "O", "Sn", "Ti", "Ti", "Ti", "Ba", "Ba", "Ba", "Ba"], "cell": [[5.643, 0.0, 0.0], [0.0, 5.643, 0.0], [0.000115, -0.000136, 8.11463]], "positions": [[1.446959, 1.446842, 8.114608], [4.196015, 1.446832, 3e-06], [1.4471, 4.196032, 8.114628], [4.196156, 4.196022, 2.2e-05], [0.000103, -3.2e-05, 2.088431], [2.821464, 2.821465, 2.052179], [1.411149, 1.411005, 4.057366], [4.231994, 1.411013, 4.057267], [1.411121, 4.231851, 4.057363], [4.231966, 4.231859, 4.057265], [5.643012, -0.000104, 6.0262], [2.821651, 2.821399, 6.062451], [0.0, -0.0, 0.0], [2.8215, 2.8215, 0.0], [5.7e-05, -6.8e-05, 4.057315], [2.821557, 2.821432, 4.057315], [2.821532, -4.7e-05, 2.061285], [3.4e-05, 2.821461, 2.061297], [2.821583, -8.9e-05, 6.053345], [8.1e-05, 2.821403, 6.053333]]}}], "superlattice": {"thicknesses_A": {"BaSn₀.₂₅Ti₀.₇₅O₃": 22.3, "La₀.₅Y₀.₅Al₀.₂₅In₀.₇₅O₃": 26.3}, "atoms_held": [1, 3, 6, 8, 11, 14, 17, 20, 23, 26, 29, 31, 34, 36, 39, 42, 45, 48, 51, 53, 56, 59, 63, 66, 70, 73, 76, 79, 82, 85, 89, 92, 95, 98, 102, 105, 108, 111, 115, 118], "structure_before_relaxing_A": {"symbols": ["O", "O", "O", "O", "O", "O", "O", "O", "O", "O", "O", "O", "O", "O", "O", "O", "O", "O", "O", "O", "O", "O", "O", "O", "O", "O", "O", "O", "O", "O", "O", "O", "O", "Sn", "Sn", "Sn", "Ti", "Ti", "Ti", "Ti", "Ti", "Ti", "Ti", "Ti", "Ba", "Ba", "Ba", "Ba", "Ba", "Ba", "Ba", "Ba", "Ba", "Ba", "Ba", "O", "O", "O", "O", "O", "O", "O", "O", "O", "O", "O", "O", "O", "O", "O", "O", "O", "O", "O", "O", "O", "O", "O", "O", "O", "O", "O", "O", "O", "O", "O", "O", "O", "O", "O", "O", "O", "O", "O", "In", "In", "In", "In", "In", "In", "In", "In", "In", "In", "Al", "Al", "Al", "La", "La", "La", "Y", "Y", "Y", "La", "La", "La", "La", "Y", "Y", "Y"], "cell": [[5.643, 0.0, 0.0], [0.0, 5.643, 0.0], [-0.161755, 0.232735, 48.595961]], "positions": [[1.285089, 1.679714, 48.595939], [1.446959, 1.446842, 8.114608], [1.447074, 1.446706, 16.229238], [4.19613, 1.446696, 8.114633], [4.196245, 1.44656, 16.229263], [1.446985, 4.196168, -2e-06], [1.4471, 4.196032, 8.114628], [1.447215, 4.195896, 16.229258], [4.196271, 4.195886, 8.114652], [4.196386, 4.19575, 16.229282], [0.000103, 5.642968, 2.088431], [0.000218, 5.642832, 10.203061], [0.000333, 5.642696, 18.317691], [2.821464, 2.821465, 2.052179], [2.821579, 2.821329, 10.166809], [2.821694, 2.821193, 18.281439], [1.411149, 1.411005, 4.057366], [1.411264, 1.410869, 12.171996], [1.411379, 1.410733, 20.286626], [4.231994, 1.411013, 4.057267], [4.232109, 1.410877, 12.171897], [4.232224, 1.410741, 20.286527], [1.411121, 4.231851, 4.057363], [1.411236, 4.231715, 12.171993], [1.411351, 4.231579, 20.286623], [4.231966, 4.231859, 4.057265], [4.232081, 4.231723, 12.171895], [4.232196, 4.231587, 20.286525], [1.2e-05, 5.642896, 6.0262], [0.000127, 5.64276, 14.14083], [2.821651, 2.821399, 6.062451], [2.821766, 2.821263, 14.177081], [2.821881, 2.821127, 22.291711], [0.0, -0.0, -0.0], [0.000115, 5.642864, 8.11463], [0.00023, 5.642728, 16.22926], [2.821615, 2.821364, 8.11463], [2.82173, 2.821228, 16.22926], [5.7e-05, 5.642932, 4.057315], [0.000172, 5.642796, 12.171945], [0.000287, 5.64266, 20.286575], [2.821557, 2.821432, 4.057315], [2.821672, 2.821296, 12.171945], [2.821787, 2.82116, 20.286575], [2.821532, 5.642953, 2.061285], [2.821647, 5.642817, 10.175915], [2.821762, 5.642681, 18.290545], [3.4e-05, 2.821461, 2.061297], [0.000149, 2.821325, 10.175927], [0.000264, 2.821189, 18.290557], [2.821583, 5.642911, 6.053345], [2.821698, 5.642775, 14.167975], [8.1e-05, 2.821403, 6.053333], [0.000196, 2.821267, 14.167963], [0.000311, 2.821131, 22.282593], [1.048398, 1.78378, 23.703304], [0.99853, 1.855506, 31.789682], [0.948662, 1.927232, 39.87606], [3.856268, 1.087108, 24.747065], [3.8064, 1.158834, 32.833443], [3.756532, 1.23056, 40.919821], [3.868419, 1.069551, 0.410238], [1.762429, 4.591006, 23.926589], [1.712561, 4.662732, 32.012967], [1.662693, 4.734458, 40.099345], [4.5703, 3.894334, 24.970349], [4.520432, 3.96606, 33.056727], [4.470564, 4.037786, 41.143105], [4.582451, 3.876777, 0.633522], [0.529255, 0.395759, 26.376222], [0.479387, 0.467485, 34.4626], [0.429519, 0.539211, 42.548978], [2.106364, 3.035165, 26.514655], [2.056496, 3.106891, 34.601033], [2.006628, 3.178617, 42.687411], [1.186158, 1.822219, 28.820471], [1.13629, 1.893945, 36.906849], [1.086422, 1.965671, 44.993227], [3.870015, 1.326257, 27.937553], [3.820147, 1.397983, 36.023931], [3.770279, 1.469709, 44.110309], [1.698815, 4.423584, 28.822479], [1.648947, 4.49531, 36.908857], [1.599079, 4.567036, 44.995235], [4.382671, 3.927621, 27.939561], [4.332803, 3.999347, 36.025939], [4.282935, 4.071073, 44.112317], [5.089443, 5.282355, 22.297432], [5.039575, 5.354081, 30.38381], [4.989707, 5.425807, 38.470188], [4.939839, 5.497533, 46.556566], [3.462466, 2.714676, 30.245376], [3.412598, 2.786402, 38.331754], [3.36273, 2.858128, 46.418132], [-0.012151, 5.660557, 24.336827], [-0.062019, 5.732283, 32.423205], [-0.111887, 5.804009, 40.509583], [2.809349, 2.839057, 24.336827], [2.759481, 2.910783, 32.423205], [2.709613, 2.982509, 40.509583], [2.8215, 2.8215, 0.0], [-0.037085, 5.69642, 28.380016], [-0.086953, 5.768146, 36.466394], [-0.136821, 5.839872, 44.552772], [2.784415, 2.87492, 28.380016], [2.734547, 2.946646, 36.466394], [2.684679, 3.018372, 44.552772], [2.851339, 5.393352, 26.402901], [2.801471, 5.465078, 34.489279], [2.751603, 5.536804, 42.575657], [5.534082, 2.596345, 26.497008], [5.484214, 2.668071, 34.583386], [5.434346, 2.739797, 42.669764], [2.767359, 0.284763, 22.270752], [2.717491, 0.356489, 30.35713], [2.667623, 0.428215, 38.443508], [2.617755, 0.499941, 46.529886], [0.034748, 3.153495, 30.263024], [-0.01512, 3.225221, 38.349402], [-0.064988, 3.296947, 46.43578]]}, "structure_after_relaxing_A": {"symbols": ["O", "O", "O", "O", "O", "O", "O", "O", "O", "O", "O", "O", "O", "O", "O", "O", "O", "O", "O", "O", "O", "O", "O", "O", "O", "O", "O", "O", "O", "O", "O", "O", "O", "Sn", "Sn", "Sn", "Ti", "Ti", "Ti", "Ti", "Ti", "Ti", "Ti", "Ti", "Ba", "Ba", "Ba", "Ba", "Ba", "Ba", "Ba", "Ba", "Ba", "Ba", "Ba", "O", "O", "O", "O", "O", "O", "O", "O", "O", "O", "O", "O", "O", "O", "O", "O", "O", "O", "O", "O", "O", "O", "O", "O", "O", "O", "O", "O", "O", "O", "O", "O", "O", "O", "O", "O", "O", "O", "O", "In", "In", "In", "In", "In", "In", "In", "In", "In", "In", "Al", "Al", "Al", "La", "La", "La", "Y", "Y", "Y", "La", "La", "La", "La", "Y", "Y", "Y"], "cell": [[5.643, 0.0, 0.0], [0.0, 5.643, 0.0], [-0.161755, 0.232735, 48.595961]], "positions": [[0.913838, 1.913405, 48.051096], [1.446959, 1.446842, 8.114608], [1.433694, 1.453394, 16.21447], [4.19613, 1.446696, 8.114633], [4.188566, 1.451988, 16.238631], [1.470529, 4.760681, 48.152856], [1.4471, 4.196032, 8.114628], [1.438616, 4.200697, 16.203117], [4.196271, 4.195886, 8.114652], [4.187743, 4.198192, 16.231769], [0.110956, 5.661052, 2.039913], [0.000218, 5.642832, 10.203061], [0.019853, 5.616593, 18.299558], [2.722548, 2.812532, 2.140906], [2.821579, 2.821329, 10.166809], [2.76276, 2.827812, 18.257603], [1.386881, 1.359288, 4.110712], [1.411264, 1.410869, 12.171996], [1.397325, 1.333624, 20.363137], [4.203156, 1.410441, 4.047391], [4.232109, 1.410877, 12.171897], [4.22639, 1.388306, 20.181972], [1.352676, 4.224876, 4.101485], [1.411236, 4.231715, 12.171993], [1.422223, 4.227166, 20.380177], [4.196639, 4.205563, 4.042674], [4.232081, 4.231723, 12.171895], [4.150562, 4.246325, 20.250873], [-0.024685, 5.634079, 6.032869], [0.000127, 5.64276, 14.14083], [2.823741, 2.81589, 6.093899], [2.821766, 2.821263, 14.177081], [2.929348, 2.657282, 22.164114], [-0.032485, 0.017832, -0.062124], [0.000115, 5.642864, 8.11463], [-0.009201, 5.646792, 16.220759], [2.821615, 2.821364, 8.11463], [2.805402, 2.829717, 16.217811], [0.111622, 5.623444, 4.078701], [0.000172, 5.642796, 12.171945], [-0.039862, 5.750997, 20.28341], [2.912449, 2.795246, 4.056339], [2.821672, 2.821296, 12.171945], [2.81826, 2.941117, 20.27265], [2.855102, 5.590861, 2.112158], [2.821647, 5.642817, 10.175915], [2.801255, 5.672689, 18.249897], [0.018033, 2.783962, 2.0926], [0.000149, 2.821325, 10.175927], [-0.015902, 2.845522, 18.266962], [2.842636, 5.631295, 6.075869], [2.821698, 5.642775, 14.167975], [0.01588, 2.812353, 6.074999], [0.000196, 2.821267, 14.167963], [0.000848, 2.897997, 22.311459], [0.965723, 1.836567, 24.346604], [0.99853, 1.855506, 31.789682], [0.950848, 1.935242, 39.86366], [3.814282, 0.990778, 24.483252], [3.8064, 1.158834, 32.833443], [3.750941, 1.242746, 40.899482], [3.894776, 1.032041, 0.034265], [1.834454, 4.634175, 23.936914], [1.712561, 4.662732, 32.012967], [1.661211, 4.74619, 40.104808], [4.559274, 3.876181, 24.945034], [4.520432, 3.96606, 33.056727], [4.463789, 4.056823, 41.143945], [4.65183, 3.884212, 0.004704], [0.510371, 0.28398, 26.443839], [0.479387, 0.467485, 34.4626], [0.429543, 0.584535, 42.51535], [2.194527, 3.076242, 26.582407], [2.056496, 3.106891, 34.601033], [1.995176, 3.193879, 42.669061], [1.205238, 1.821507, 28.803216], [1.13629, 1.893945, 36.906849], [1.042885, 2.011971, 44.994973], [3.890737, 1.31765, 27.920305], [3.820147, 1.397983, 36.023931], [3.734677, 1.484739, 44.091193], [1.732441, 4.420134, 28.865791], [1.648947, 4.49531, 36.908857], [1.578158, 4.607098, 44.935198], [4.430043, 3.911459, 27.950917], [4.332803, 3.999347, 36.025939], [4.269416, 4.107091, 44.118112], [5.352501, 5.641173, 22.183698], [5.035916, 5.343918, 30.403214], [4.989707, 5.425807, 38.470188], [5.019004, 5.625486, 46.503508], [3.489356, 2.701187, 30.249576], [3.412598, 2.786402, 38.331754], [3.26978, 2.910578, 46.335175], [0.029642, 5.60916, 24.384958], [-0.062019, 5.732283, 32.423205], [-0.115919, 5.821387, 40.494458], [2.782019, 2.812591, 24.452652], [2.759481, 2.910783, 32.423205], [2.707042, 2.991977, 40.4957], [2.856121, 2.849998, -0.103734], [-0.029513, 5.68058, 28.421794], [-0.086953, 5.768146, 36.466394], [-0.133856, 5.87754, 44.496319], [2.850177, 2.893948, 28.404381], [2.734547, 2.946646, 36.466394], [2.631167, 3.042653, 44.521418], [2.887893, 5.423321, 26.394763], [2.801471, 5.465078, 34.489279], [2.745098, 5.5511, 42.545759], [5.670279, 2.562706, 26.483237], [5.484214, 2.668071, 34.583386], [5.421317, 2.775367, 42.676345], [2.851554, 0.161371, 22.221601], [2.723933, 0.35915, 30.364922], [2.667623, 0.428215, 38.443508], [2.622037, 0.497932, 46.453187], [0.061666, 3.151262, 30.251118], [-0.01512, 3.225221, 38.349402], [-0.152898, 3.347381, 46.479555]]}}, "run_times": ["r²SCAN relaxation of a strained layer in the DFT code, 4 runs (20 atoms): 51 to 165 s each on 16 vCPUs (Intel Xeon).", "r²SCAN bands and permittivity of a strained layer in the DFT code (20 atoms): 144 s on 16 vCPUs (Intel Xeon).", "r²SCAN, HSE06, dielectric-dependent hybrid and spin–orbit levels of a strained layer in the DFT code, 2 runs (20 atoms): 235 to 271 s each on 16 vCPUs (Intel Xeon).", "r²SCAN bands and permittivity of a strained layer in the DFT code (20 atoms): 620 s on 16 vCPUs (Intel Xeon).", "r²SCAN relaxation of the superlattice (120 atoms): 360 s on 16 vCPUs (Intel Xeon)."]}